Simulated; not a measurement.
{"formula": "CoPtB", "space_group": "Fdd2", "property": "Bader charges", "method": {"name": "r²SCAN, with Bader's analysis of the density", "program": "our DFT code", "known_error": "In our tests on over 100 crystals, our DFT code's and VASP's mean charges of an element differed by 0.01 e in the median, and by about 0.3 e at most, in perchlorates, where our DFT code's match a calculation with all the electrons."}, "notes": ["A Bader charge is not an oxidation state: in a salt it's usually smaller, and in an alloy it also counts how the atoms share the space.", "Our own script averages the atoms' charges, and gives any maximum of the density on a bond between two like atoms of a non-metal or metalloid to those atoms.", "Electrons between the atoms, as in an electride, count as an atom's unless the density has a maximum there.", "The values leave out spin–orbit coupling.", "The remaining notes are on the crystal's structure and ground state.", "r²SCAN puts the magnetic metals Cr, Fe and Co too low in energy beside many of their compounds, so one that has been made can seem unstable, most of all where that element is among its competing phases.", "r²SCAN can give a metal moments that are too large, or that the real one lacks, and can choose the wrong order."], "values": {"mean_charges_e": {"Co": 0.31, "Pt": -0.31, "B": 0.0}, "mean_basin_volumes_Å3": {"Co": 9.8, "Pt": 16.2, "B": 6.9}}, "structure": {"cell": {"a": 8.4, "b": 9.861, "c": 6.357}, "sites": [["Co", "16b", 0.0189, 0.1257, 0], ["Pt", "16b", 0.0705, 0.1255, 0.5747], ["B", "16b", 0.0607, 0.2303, 0.2741]], "relaxed_in": "r²SCAN", "starting_structure": "a guess, made by putting other elements into a structure that a learned potential had relaxed, and scaling its cell"}, "ground_state": {"method": "r²SCAN", "program": "our DFT code", "energy_above_hull_meV_per_atom": 111, "magnetic_order": "ferromagnetic"}, "run_times": {"this_property": ["Our DFT code, r²SCAN single point with Bader charges (12 atoms, 720 k-points, spin-polarised): 1.9 min on 16 vCPUs (AMD EPYC)."]}}